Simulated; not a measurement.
{"formula": "Sr4BiSbBr2", "space_group": "P2/m", "property": "band gap", "method": {"name": "HSE06, without phonons or spin–orbit coupling, but for the values that name the coupling", "program": "dft", "known_error": "In our tests on 56 compounds of Tl, Pb or Bi, HSE06 without spin–orbit coupling missed the measured gap by 0.5 eV on average, and was usually too wide."}, "notes": ["The change that spin–orbit coupling makes to the gap is from HSE06 made self-consistent with it.", "In our tests on 16 gaps under 4 eV, HSE06 with the coupling was 0.2 eV narrower than measured on average, and it can be 1 eV narrower in an ionic crystal.", "The remaining notes are on the crystal's structure and ground state.", "The ground state's two gaps alone don't show whether spin–orbit coupling has inverted the bands."], "structure": {"cell": {"a": 7.806, "b": 4.809, "c": 8.331, "beta": 110.84}, "sites": [["Sr", "2m", 0.2309, 0, 0.7414], ["Sr", "2n", 0.2318, 0.5, 0.2463], ["Bi", "1a", 0, 0, 0], ["Sb", "1f", 0, 0.5, 0.5], ["Br", "1e", 0.5, 0.5, 0], ["Br", "1g", 0.5, 0, 0.5]], "relaxed_in": "r²SCAN+rVV10", "starting_structure": "a calculated one from the Alexandria database"}, "values": {"band_gap_eV": 1.34, "gap_type": "direct", "valence_top_at": "Γ", "conduction_bottom_at": "Γ", "least_direct_gap_eV": 1.34, "band_gap_with_spin_orbit_eV": 0.94, "least_direct_gap_with_spin_orbit_eV": 0.94}, "ground_state": {"method": "r²SCAN+rVV10", "program": "dft", "energy_above_hull_meV_per_atom": 59, "band_gap_eV": 1.1, "band_gap_with_spin_orbit_eV": 0.74, "magnetic_order": "none"}, "run_times": {"this_property": ["HSE06 single point with band energies, 3 runs (8 atoms): from 13 s (18 k-points, bands at 5 k-points) to 19 s (54 k-points, bands at 5 k-points) on 16 vCPUs (Intel Xeon), summing to 48 s.", "HSE06+SOC single point (8 atoms, 45 k-points): 80 s on 16 vCPUs (Intel Xeon).", "Together these used 34 vCPU-minutes."]}}